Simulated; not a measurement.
{"title": "First ligand exchange, on β-Si₃N₄(0001) with 6.0 NH₂ and 6.0 NH per nm²: SiH₃(NEt₂) binds at N–H and loses NEt₂ as HNEt₂", "sort": "first ligand exchange", "process": "Steps of this sort occur in a precursor's half-cycle of atomic layer deposition. These molecules and this surface are one of many combinations that were calculated for comparison, and need not be a working process.", "equation": "N–H* + SiH₃(NEt₂) → N–SiH₃* + HNEt₂", "notation": "A star marks what is bound to the surface. NEt₂ is diethylamido.", "surface": "β-Si₃N₄(0001) with 6.0 NH₂ and 6.0 NH per nm²", "molecules": ["SiH₃(NEt₂), (diethylamino)silane", "HNEt₂, diethylamine"], "series": [{"series": "on several surfaces: SiH₃(NEt₂) binds at X–H and loses NEt₂ as HNEt₂", "what_changes": "the surface", "here": "β-Si₃N₄(0001) with 6.0 NH₂ and 6.0 NH per nm²"}, {"series": "on β-Si₃N₄(0001) with 6.0 NH₂ and 6.0 NH per nm²: SiH₃L binds at N–H and loses L as HL", "what_changes": "the ligand L", "here": "NEt₂"}, {"series": "on β-Si₃N₄(0001) with 6.0 NH₂ and 6.0 NH per nm²: a precursor of Si binds at N–H and loses NEt₂ as HNEt₂", "what_changes": "the rest of the precursor", "here": "SiH₃(NEt₂)"}], "method": {"slab": "The slab was cut from the bulk crystal, with five atomic planes. Its lowest layers are held at the bulk's places, and their cut bonds are capped with H. Its top was annealed with the learned potential PET-MAD-S 1.6, and r²SCAN+rVV10 then chose among several forms. The cell has r²SCAN+rVV10's own lattice constants. The crystal's own narrow channels run straight through the slab, to its held back. For this record DFT relaxed all but the 60 held atoms of the slab's 159 (Si₄₅N₆₉H₄₅), in a periodic cell of 13.16 by 13.16 Å at 120° (1.50 nm²) that is 27.5 Å high. Any DFT that went into making the slab beforehand, as for its lattice constants, was done in our DFT code, another plane-wave PAW code.", "dft": "Plane-wave PAW DFT in VASP 6.6.1, with a cutoff of 500 eV, the Γ point alone, Gaussian smearing of 0.01 eV and a dipole correction. Each gas is one molecule in a box, at the same cutoff. The PAW datasets are VASP's C_GW_new, H_GW, N_GW_new and Si, whose projectors are applied in real space on slabs. Structures were converged on r²SCAN+rVV10's own forces, to 0.03 eV/Å unless a doubt says otherwise, by our optimiser, in which a learned potential only chooses the next point. Each energy is then a single point from a fresh start, with its total moment held at a whole number. Where a closed shell on a slab had orbitals that polarise easily, or a narrow gap, a start with opposed moments was tried too, and a triplet if that won, if the gap was narrow or, in r²SCAN+rVV10, if one atom had filled and empty levels close together. A molecule with a small gap was tried at other total moments. Other methods began from r²SCAN+rVV10's moments, and on a slab kept an open shell's total. The lowest state is given, and that search can miss a lower one. The values in HSE06-D3(BJ), rev-vdW-DF2 and RPBE are such single points on r²SCAN+rVV10's structures, and not those methods' own minima or saddles. RPBE has no dispersion term, so can put a state that dispersion binds, as it does a large adsorbed molecule, far too high. Short launches in RPBE start each run, seed its spins, and print the charges of r²SCAN+rVV10's orbitals, which they then hold still. Their energies and forces, of which VASP can warn, aren't used.", "search": "Paths were searched with the potential PET-MAD (PET-MAD-S 1.6, learned from r²SCAN without spin), with D3(BJ) added. From 4 choices of reacting atoms it relaxed 224 poses with the bonds half made, tried to climb from 32 of them to saddles, and drove the bonds from 20 other starts, and found 39 paths, repeats included. The choices were of these sorts: at an NH₂ bonded to one Si, with that group's own hydrogen; at an NH bonded to two Si, with that group's own hydrogen; at an NH₂ bonded to one Si, whose proton is passed on by an NH bonded to two Si; at an NH bonded to two Si, whose proton is passed on by an NH₂ bonded to one Si. A second learned potential made 169 further searches for saddles and relaxed 200 poses of the adsorbed gas. The path that is given began as the second potential's proposal. 6 of the lowest paths were then tried in DFT. The record gives one that runs downhill from the gas if there is one, and otherwise the lowest, preferring those without side reactions. Each saddle has a negative curvature in DFT, and was followed down on both sides. A lower path, or another reaction altogether, may exist. Any barrier between the gas and the path's start wasn't searched for in DFT.", "clusters": "A value “on a cluster” is the slab's in HSE06-D3(BJ), plus the named method's less HSE06-D3(BJ)'s on C4H18N2Si2, which is cut from each structure around the reacting atoms, with H on its 3 cut bonds. A gas is its own cluster. Those runs are PySCF's, all-electron and scalar-relativistic (X2C), with density fitting and no counterpoise correction. The functionals are in x2c-TZVPPall with added diffuse functions, and the VV10 and rVV10 terms are evaluated on densities that were converged without them. CCSD(T) is on restricted Hartree–Fock orbitals in x2c-TZVPPall, with a frozen core, and without the empty natural orbitals that MP2 and HSE06 hardly fill. MP2 adds those orbitals and the step to x2c-QZVPPall with diffuse functions, without extrapolating. Whatever the cluster leaves out, such as most of a molecule's binding by dispersion, stays the hybrid's. As a test of the cut, the change from r²SCAN+rVV10 to HSE06-D3(BJ) in the barrier differs by 0.07 eV between cluster and slab, or 6% of that value. In six other cases, ωB97M-V's values on a cluster lay a mean 0.07 eV (6%) from its values on the whole slab in our DFT code, mostly binding more, and 0.19 eV (25%) for one adsorption.", "zero_point_terms": "They are harmonic, from the vibrations of 15 atoms at and around the reacting bonds, with all the others held. Each is for r²SCAN+rVV10's own states, and needn't suit a method whose value is between others. None is given for a value whose free molecule isn't wholly among those atoms. DFT's are from central differences of 0.03 Å, which soften the turning of an X–H, so that a free H₂'s or HF's reads up to about 200i cm⁻¹. "}, "known_errors": ["This sort of step missed our check against measurements. Against 4 measured apparent activation energies, of silanes with silica's OH and of water with Al–CH₃, with zero-point terms added, r²SCAN+rVV10 was off by 0.27 eV on average (31% of their mean size), and too low in 2. On the same structures the error was 0.26 eV (30%) in HSE06-D3(BJ), 0.28 eV (33%) in rev-vdW-DF2, 0.48 eV (56%) in RPBE. Of 5 differences over 0.3 eV between those cases, r²SCAN+rVV10 had the right sign in 3, and was off by 0.45 eV (55%) on average. One reference was measured in supercritical CO₂, and one is our slope through two measured rates. No barrier of a metal precursor, or on a nitride, was checked. As a rough test of energies, one molecule's ligand exchanges in r²SCAN+rVV10 released this share of a whole cycle's measured heat, which includes the film's condensation: 72% for Al₂O₃. These checks, and any counts of repeated searches, are from calculations in our DFT code, another code. On our DFT code's structures for 81 cases, VASP's barriers and energies differed from that code's by a mean 0.016 eV in r²SCAN+rVV10 (1.4% of their mean size), by 0.009 eV or less in HSE06-D3(BJ) and RPBE (under 1%), and by 0.031 eV in rev-vdW-DF2 (3%). In the 38 quickest of 64 cases that were repeated whole, r²SCAN+rVV10's values differed by a median 0.013 eV (1%). But three of those searches ended with another path or site, and had values up to fourfold, or 1.5 eV, apart.", "In 97 random steps of this kind, searched with one potential, a second search with twice the tries found a path more than 0.1 eV lower, or one with no barrier, in 16, where barriers averaged 0.9 eV. Three slower ones hadn't ended, and neither search can find a mechanism that wasn't among its routes.", "In our DFT code, a finer k-mesh moved barriers and reaction energies by under 0.01 eV on average (under 1%), and by 0.17 eV at most.", "Energies are electronic ones, extrapolated to no smearing, with no zero-point, thermal or entropy terms and no spin–orbit coupling. They hold for this slab and coverage, and the slab's size wasn't varied for this case."], "reacting_bonds": {"site_and_mechanism": "at an NH₂ bonded to one Si, with that group's own hydrogen", "bonds_to_form": ["H137–N166", "Si160–N134"], "bonds_to_break": ["N134–H137"], "bonds_free_to_break_or_stay": ["Si160–N166"]}, "outcome": "One saddle was found on the path.", "values": [{"quantity": "barrier", "definition": "The energy of the saddle less that of the adsorbed complex. The path itself starts 0.12 eV above the latter, and no barrier between those two was calculated.", "eV": {"r²SCAN+rVV10": 1.24, "CCSD(T) on a cluster": 1.37, "HSE06-D3(BJ)": 1.23, "rev-vdW-DF2": 1.2, "RPBE": 1.54, "ωB97M-V on a cluster": 1.36}, "agreement": "The slab's 3 methods with dispersion span 0.04 eV, or 3% of r²SCAN+rVV10's value.", "zero_point_term_to_add_eV": {"r²SCAN+rVV10": -0.09}}, {"quantity": "saddle's energy from the gas", "definition": "The energy of the saddle less that of the reactants apart. It's negative where the saddle lies below the gas's level.", "eV": {"r²SCAN+rVV10": 0.7, "CCSD(T) on a cluster": 0.81, "HSE06-D3(BJ)": 0.64, "rev-vdW-DF2": 0.71, "RPBE": 1.82, "ωB97M-V on a cluster": 0.8}, "agreement": "The slab's 3 methods with dispersion agree on the sign, and span 0.07 eV, or 10% of r²SCAN+rVV10's value. RPBE, without dispersion, has the same sign as r²SCAN+rVV10."}, {"quantity": "reverse barrier", "definition": "The energy of the saddle less that of the path's end.", "eV": {"r²SCAN+rVV10": 1.38, "CCSD(T) on a cluster": 1.57, "HSE06-D3(BJ)": 1.43, "rev-vdW-DF2": 1.31, "RPBE": 1.64, "ωB97M-V on a cluster": 1.57}, "agreement": "The slab's 3 methods with dispersion span 0.12 eV, or 9% of r²SCAN+rVV10's value.", "zero_point_term_to_add_eV": {"r²SCAN+rVV10": -0.12}}, {"quantity": "largest rise", "definition": "Each method's own largest rise from one state to a later one, between the reactants and the products, among the states that it calculated. In r²SCAN+rVV10 it's from the adsorbed complex to the saddle.", "eV": {"r²SCAN+rVV10": 1.24, "CCSD(T) on a cluster": 1.37, "HSE06-D3(BJ)": 1.23, "rev-vdW-DF2": 1.2, "RPBE": 1.82, "ωB97M-V on a cluster": 1.36}, "agreement": "The slab's 3 methods with dispersion span 0.04 eV, or 3% of r²SCAN+rVV10's value.", "zero_point_term_to_add_eV": {"r²SCAN+rVV10": -0.09}}, {"quantity": "adsorption energy", "definition": "The energy of the adsorbed complex less that of the reactants apart. It's negative where the gas binds, before it reacts. Only places near the reacting sites were searched.", "eV": {"r²SCAN+rVV10": -0.54, "CCSD(T) on a cluster": -0.56, "HSE06-D3(BJ)": -0.59, "rev-vdW-DF2": -0.48, "RPBE": 0.28, "ωB97M-V on a cluster": -0.56}, "agreement": "The slab's 3 methods with dispersion agree on the sign, and span 0.11 eV, or 20% of r²SCAN+rVV10's value. RPBE, without dispersion, has the opposite sign to r²SCAN+rVV10."}, {"quantity": "reaction energy", "definition": "The energy of the products apart less that of the reactants apart. It's negative where the step releases energy. The surface after was relaxed from this path's end, and may not be in its lowest form.", "eV": {"r²SCAN+rVV10": -0.39, "CCSD(T) on a cluster": -0.47, "HSE06-D3(BJ)": -0.48, "rev-vdW-DF2": -0.36, "RPBE": -0.23, "ωB97M-V on a cluster": -0.47}, "agreement": "The slab's 3 methods with dispersion agree on the sign, and span 0.12 eV, or 31% of r²SCAN+rVV10's value. RPBE, without dispersion, has the same sign as r²SCAN+rVV10."}, {"quantity": "reaction energy before anything leaves", "definition": "The energy of the path's end less that of the reactants apart.", "eV": {"r²SCAN+rVV10": -0.68, "CCSD(T) on a cluster": -0.76, "HSE06-D3(BJ)": -0.78, "rev-vdW-DF2": -0.6, "RPBE": 0.19, "ωB97M-V on a cluster": -0.77}, "agreement": "The slab's 3 methods with dispersion agree on the sign, and span 0.18 eV, or 26% of r²SCAN+rVV10's value. RPBE, without dispersion, has the opposite sign to r²SCAN+rVV10."}, {"quantity": "desorption energy of what leaves", "definition": "The energy of the products apart less that of the path's end. It includes the surface's relaxation afterwards, and no barrier to it was searched for.", "eV": {"r²SCAN+rVV10": 0.29, "CCSD(T) on a cluster": 0.29, "HSE06-D3(BJ)": 0.3, "rev-vdW-DF2": 0.24, "RPBE": -0.42, "ωB97M-V on a cluster": 0.3}, "agreement": "The slab's 3 methods with dispersion agree on the sign, and span 0.06 eV, or 21% of r²SCAN+rVV10's value. RPBE, without dispersion, has the opposite sign to r²SCAN+rVV10."}], "rate_constants": {"about": "log₁₀ of rates in s⁻¹ over one saddle at one site, by harmonic transition-state theory. Each takes its method's energies, and r²SCAN+rVV10's quantum vibrations of the atoms that the zero-point terms cover, with those under 50 cm⁻¹ raised to that. The spread is that of the methods with dispersion. It isn't the whole error, since tunnelling, other paths, anharmonic motion and the other atoms' entropy are left out. None is given where a barrier is too low for the theory, or from a molecule that the method binds by under 3kT. They haven't been checked against measurements, and aren't rates of growth or etching.", "tables": [{"of": "From the adsorbed complex over the saddle. The molecule can desorb instead, so this doesn't rank gases by how readily they react.", "rates": [{"celsius": 100, "log10_per_second": {"r²SCAN+rVV10": -3.6, "CCSD(T) on a cluster": -5.3, "HSE06-D3(BJ)": -3.5, "rev-vdW-DF2": -3.0, "RPBE": null, "ωB97M-V on a cluster": -5.3}, "spread_in_decades": 2.3}, {"celsius": 200, "log10_per_second": {"r²SCAN+rVV10": -0.4, "CCSD(T) on a cluster": -1.7, "HSE06-D3(BJ)": -0.3, "rev-vdW-DF2": 0.1, "RPBE": null, "ωB97M-V on a cluster": -1.7}, "spread_in_decades": 1.8}, {"celsius": 300, "log10_per_second": {"r²SCAN+rVV10": 1.7, "CCSD(T) on a cluster": 0.6, "HSE06-D3(BJ)": 1.8, "rev-vdW-DF2": 2.1, "RPBE": null, "ωB97M-V on a cluster": 0.6}, "spread_in_decades": 1.5}, {"celsius": 400, "log10_per_second": {"r²SCAN+rVV10": 3.2, "CCSD(T) on a cluster": 2.3, "HSE06-D3(BJ)": 3.3, "rev-vdW-DF2": 3.5, "RPBE": null, "ωB97M-V on a cluster": 2.3}, "spread_in_decades": 1.2}]}, {"of": "Backwards from the path's end over the saddle. The molecule can desorb instead, so this doesn't rank gases by how readily they react.", "rates": [{"celsius": 100, "log10_per_second": {"r²SCAN+rVV10": -4.8, "CCSD(T) on a cluster": -7.4, "HSE06-D3(BJ)": -5.4, "rev-vdW-DF2": -3.8, "RPBE": null, "ωB97M-V on a cluster": -7.4}, "spread_in_decades": 3.6}, {"celsius": 200, "log10_per_second": {"r²SCAN+rVV10": -1.2, "CCSD(T) on a cluster": -3.3, "HSE06-D3(BJ)": -1.7, "rev-vdW-DF2": -0.5, "RPBE": null, "ωB97M-V on a cluster": -3.3}, "spread_in_decades": 2.8}, {"celsius": 300, "log10_per_second": {"r²SCAN+rVV10": 1.1, "CCSD(T) on a cluster": -0.6, "HSE06-D3(BJ)": 0.7, "rev-vdW-DF2": 1.8, "RPBE": null, "ωB97M-V on a cluster": -0.6}, "spread_in_decades": 2.4}, {"celsius": 400, "log10_per_second": {"r²SCAN+rVV10": 2.8, "CCSD(T) on a cluster": 1.3, "HSE06-D3(BJ)": 2.4, "rev-vdW-DF2": 3.3, "RPBE": null, "ωB97M-V on a cluster": 1.3}, "spread_in_decades": 2.0}]}]}, "notes": ["A separate search over sites and conformers found no product of this equation alone that lies more than 0.05 eV below this path's.", "HSE06-D3(BJ)'s exact exchange is on VASP's coarser grid (PRECFOCK = Fast). "], "states": {"about": "All of these are r²SCAN+rVV10's, unless a key names another method. An atom's number is its place in the cell, and a bonded neighbour is any atom within about 1.3 times the sum of the covalent radii, which at a saddle can be a mere contact. Energies count from the surface before the step, with any arriving gas far away. An imaginary wavenumber is from DFT's curvature along a direction that the optimiser's model gave, so its size is roughly a lower limit. Stiff vibrations are the harmonic ones above 1300 cm⁻¹, of the atoms around the reacting bonds alone. A slab's gap and edges are those of the whole thin slab at its k-points, surface states and underside included, so they aren't the material's own. Where a molecule has no bound empty level, its LUMO is a state of its box. The dipole is the whole cell's, and is positive where its positive end is on top. Bader's charges are from VASP's smooth valence density, in basins that critic2 found, and in tests lay up to 0.23 e from those of our DFT code (about 6% of Si's, and 10% of H's). ", "in_order": [{"state": "the surface before the step", "is": "a minimum", "lengths_Å": {"N134–H137": 1.01}, "stiff_vibrations_per_cm": [1526, 3502, 3602], "bonded_neighbours_Å": {"N134": "H140 1.01, H137 1.01, Si86 1.73", "H137": "N134 1.01"}, "bader_charges_e": {"N134": -1.65, "H137": 0.41}, "gap_eV": {"r²SCAN+rVV10": 3.7, "HSE06-D3(BJ)": 4.14}, "band_edges_from_the_vacuum_eV": {"r²SCAN+rVV10": {"highest_filled": -4.24, "lowest_empty": -0.54}, "HSE06-D3(BJ)": {"highest_filled": -4.87, "lowest_empty": -0.73}}, "dipole_e_Å": 0.75}, {"state": "the arriving gas", "is": "a molecule of SiC₄H₁₃N", "lengths_Å": {"Si160–N166": 1.72}, "bonded_neighbours_Å": {"Si160": "H163 1.48, H162 1.48, H161 1.50, N166 1.72", "N166": "C167 1.46, C165 1.46, Si160 1.72"}, "bader_charges_e": {"Si160": 2.73, "N166": -1.54}, "homo_lumo_gap_eV": {"r²SCAN+rVV10": 5.07, "HSE06-D3(BJ)": 5.46}}, {"state": "the adsorbed complex", "is": "a minimum off the path, the lowest that was found with the gas whole, which may lie at another site", "energy_eV": -0.54, "lengths_Å": {"Si160–N166": 1.7, "Si160–H155": 2.93, "H162–H155": 2.2}, "bonded_neighbours_Å": {"H155": "N152 1.01", "Si160": "H163 1.48, H161 1.49, H162 1.50, N166 1.70", "H162": "Si160 1.50", "N166": "C165 1.46, C167 1.46, Si160 1.70"}, "bader_charges_e": {"H155": 0.44, "Si160": 2.73, "H162": -0.67, "N166": -1.59, "sum over the atoms from the gas": -0.01}, "gap_eV": {"r²SCAN+rVV10": 3.68, "HSE06-D3(BJ)": 4.12}, "dipole_e_Å": 0.68}, {"state": "the path's start", "is": "a minimum", "energy_eV": -0.42, "lengths_Å": {"H137–N166": 2.42, "Si160–N134": 3.35, "N134–H137": 1.01, "Si160–N166": 1.73}}, {"state": "the saddle", "is": "a saddle", "energy_eV": 0.7, "lengths_Å": {"H137–N166": 1.25, "Si160–N134": 2.03, "N134–H137": 1.35, "Si160–N166": 1.91}, "angles_deg": {"N134–H137–N166": 135, "Si160–N166–H137": 78, "H137–N134–Si160": 72, "N166–Si160–N134": 75}, "imaginary_wavenumber_per_cm": 1224, "bonded_neighbours_Å": {"N134": "H140 1.03, H137 1.35, Si86 1.73, Si160 2.03", "H137": "N166 1.25, N134 1.35", "Si160": "H162 1.49, H163 1.49, H161 1.54, N166 1.91, N134 2.03", "N166": "H137 1.25, C167 1.46, C165 1.47, Si160 1.91"}, "bader_charges_e": {"N134": -1.87, "H137": 0.49, "Si160": 2.75, "N166": -1.4}, "gap_eV": {"r²SCAN+rVV10": 3.78, "HSE06-D3(BJ)": 4.19}, "dipole_e_Å": 0.66}, {"state": "the path's end", "is": "a minimum", "energy_eV": -0.68, "lengths_Å": {"H137–N166": 1.02, "Si160–N134": 1.71, "N134–H137": 3.65, "Si160–N166": 3.31}, "bonded_neighbours_Å": {"N134": "H140 1.02, Si160 1.71, Si86 1.73", "H137": "N166 1.02", "Si160": "H161 1.48, H162 1.48, H163 1.50, N134 1.71", "N166": "H137 1.02, C167 1.46, C165 1.46"}, "bader_charges_e": {"N134": -2.04, "H137": 0.42, "Si160": 2.75, "N166": -1.17}, "gap_eV": {"r²SCAN+rVV10": 3.83, "HSE06-D3(BJ)": 4.28}, "dipole_e_Å": 0.55}, {"state": "the surface after the step", "is": "a minimum", "lengths_Å": {"Si160–N134": 1.71}, "stiff_vibrations_per_cm": [2157, 2179, 2207, 3401], "bonded_neighbours_Å": {"N134": "H140 1.02, Si160 1.71, Si86 1.72", "Si160": "H161 1.49, H162 1.49, H163 1.49, N134 1.71"}, "bader_charges_e": {"N134": -2.05, "Si160": 2.74}, "gap_eV": {"r²SCAN+rVV10": 3.9, "HSE06-D3(BJ)": 4.34}, "band_edges_from_the_vacuum_eV": {"r²SCAN+rVV10": {"highest_filled": -4.54, "lowest_empty": -0.64}, "HSE06-D3(BJ)": {"highest_filled": -5.15, "lowest_empty": -0.81}}, "dipole_e_Å": 0.51}, {"state": "the leaving gas", "is": "a molecule of C₄H₁₁N", "lengths_Å": {"H137–N166": 1.02}, "bonded_neighbours_Å": {"H137": "N166 1.02", "N166": "H137 1.02, C167 1.46, C165 1.46"}, "bader_charges_e": {"H137": 0.4, "N166": -1.16}, "homo_lumo_gap_eV": {"r²SCAN+rVV10": 5.1, "HSE06-D3(BJ)": 5.56}}]}, "structures": {"about": "Positions in Å of the reacting groups and the atoms that hold them, with the vacuum along +z. The slab is periodic in its plane, so two bonded atoms may be printed a cell apart. The minima and saddles are r²SCAN+rVV10's.", "the path's start": "Si86 1.53 9.81 13.02; N134 2.08 8.95 14.40; H137 2.02 9.41 15.31; H140 1.80 7.98 14.47; Si160 4.34 8.70 16.87; H161 5.40 8.39 17.88; H162 4.71 9.97 16.21; H163 4.29 7.57 15.92; C164 1.20 10.92 17.81; C165 2.56 10.33 18.15; N166 2.78 9.00 17.57; C167 1.98 7.96 18.20; C168 2.14 6.60 17.55; H169 0.38 10.37 18.28; H170 1.04 10.92 16.73; H171 1.14 11.95 18.17; H172 3.34 11.00 17.77; H173 2.69 10.30 19.25; H174 0.92 8.25 18.15; H175 2.22 7.89 19.28; H176 3.15 6.21 17.66; H177 1.46 5.89 18.03; H178 1.91 6.64 16.48", "the saddle": "Si86 1.53 9.81 13.05; N134 1.87 8.92 14.49; H137 1.11 9.23 15.57; H140 1.67 7.94 14.27; Si160 3.05 8.88 16.15; H161 3.57 8.84 17.60; H162 3.89 10.02 15.68; H163 3.49 7.51 15.76; C164 0.00 11.38 17.54; C165 1.36 10.79 17.21; N166 1.32 9.38 16.79; C167 0.74 8.49 17.79; C168 0.56 7.09 17.24; H169 -0.41 10.98 18.47; H170 -0.72 11.20 16.73; H171 0.09 12.47 17.67; H172 1.81 11.35 16.37; H173 2.04 10.90 18.06; H174 -0.23 8.88 18.11; H175 1.40 8.47 18.68; H176 1.52 6.65 16.94; H177 0.12 6.43 17.99; H178 -0.09 7.10 16.36", "the path's end": "Si86 1.53 9.81 13.03; N134 1.98 8.98 14.47; H137 -1.13 9.66 16.26; H140 1.78 7.98 14.44; Si160 2.53 9.62 15.97; H161 2.29 8.66 17.07; H162 1.96 10.95 16.30; H163 4.01 9.84 15.94; C164 -2.31 11.50 17.63; C165 -0.84 11.09 17.66; N166 -0.57 9.76 17.10; C167 -0.85 8.67 18.02; C168 -0.64 7.32 17.36; H169 -2.93 10.81 18.19; H170 -2.67 11.53 16.59; H171 -2.45 12.50 18.05; H172 -0.25 11.82 17.10; H173 -0.46 11.10 18.69; H174 -1.87 8.71 18.45; H175 -0.16 8.77 18.87; H176 0.36 7.26 16.93; H177 -0.76 6.51 18.09; H178 -1.37 7.14 16.56"}, "run_times": ["search for the step's paths with the learned potential PET-MAD and D3(BJ) (178 atoms): 7,492 s on 16 vCPUs (AMD EPYC).", "first guesses at the step's saddles with the learned potential PET-MAD and D3(BJ) (178 atoms): 582 s on 16 vCPUs (AMD EPYC).", "searches for saddles and their ends with a learned potential, and not DFT, 3 runs (178 atoms): 35 to 339 s each on one shared H100.", "relaxations with a learned potential, and not DFT, 2 runs (162 to 178 atoms): 31 to 35 s each on one shared H100.", "checks of the proposed structures with the learned potential PET-MAD and D3(BJ), 2 runs (178 atoms): 87 to 363 s each on 8 vCPUs (AMD EPYC).", "search for the lowest product with the learned potential PET-MAD and D3(BJ) (178 atoms): 1,231 s on 16 vCPUs (AMD EPYC).", "single points of a molecule or a capped cluster in HSE06-D3(BJ), ωB97M-V, r²SCAN+rVV10, in a triple-zeta basis, in PySCF, 7 runs (7 to 26 atoms): 25 to 166 s each on 8 vCPUs (AMD EPYC).", "CCSD(T) of a molecule or a capped cluster in a triple-zeta basis, with MP2 in a quadruple-zeta one, in PySCF, 4 runs (7 to 19 atoms): 16 to 156 s each on 8 vCPUs (AMD EPYC).", "CCSD(T) of a molecule or a capped cluster in a triple-zeta basis, with MP2 in a quadruple-zeta one, in PySCF, 3 runs (26 atoms): 654 to 862 s each on 16 vCPUs (AMD EPYC)."]}